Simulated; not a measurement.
{"fragment": "Mo(CH2CCH2)", "formula": "MoC3H4", "face": "Mo(321)", "about": "Part of a network of reactions for the thermal atomic layer deposition of Mo on itself. The slab was cut from the crystal at rev-vdW-DF2's lattice (a = 3.149 Å), and is 8.2 Å thick, with its lowest 45% of atoms held. It has narrow (110) terraces, between close-packed steps. In rev-vdW-DF2's tests of this slab with Cl, CO and an adatom, a finer k-mesh than the energies' moved an energy of adsorption by up to 0.02 eV (0.9%), a wider cell (where the site was the same) by 0.010 eV (0.5%), and more held layers by 0.007 eV (0.4%), where the percentages are of those energies' mean size.", "method": "Plane-wave PAW DFT. rev-vdW-DF2 made the structures and vibrations, from starts that learned potentials proposed, and r²SCAN+rVV10, optB88-vdW and RPBE are single points on those structures. optB88-vdW is close kin to rev-vdW-DF2, so their agreement shows little, and RPBE has no dispersion, so it binds large fragments too weakly. A star marks what is adsorbed. Each fragment is alone in its cell on a clean face, where a film that grows is crowded and rough. Energies are electronic, with no zero-point energy unless they say so. The slab is Mo66, with its lowest 30 atoms held, in a cell of 1.11 nm² by 25 Å, with a dipole correction. Its k-mesh is 2×2 shifted for structures and 3×3 for energies, which are extrapolated from a Gaussian smearing of 0.2 eV. Each energy had a search for lower electronic states. rev-vdW-DF2's also tested for a magnet, and the other methods have spin only where it found one. Free molecules and solids were relaxed in rev-vdW-DF2 too, in cells and meshes of their own, and each method has one cutoff for them and the slab. Atoms count as bonded within 1.22 times the sum of their covalent radii plus 0.1 Å, and hollows of different stacking aren't told apart. Wavenumbers are with the slab held still, so by the reduced mass the stretch of a bond to one of its atoms is too low, by up to about half where that atom is much the lighter.", "search": "The learned potential PET-MAD relaxed 112 starts, which were made by docking it at random sites. It then tried 64 changes to the lowest. Another learned potential relaxed 144 more starts. DFT relaxed 6 of the proposed structures. Its state came from none of those searches' starts, but from a second search or a saddle's descent.", "known_errors": ["Against 9 binding energies of H, O and small molecules on Ru, Rh and Ir, derived from measurements, the mean absolute error was 0.33 eV (29% of the mean size) in rev-vdW-DF2, 0.49 (43%) in r²SCAN+rVV10, 0.33 (29%) in optB88-vdW and 0.29 (25%) in RPBE. In rev-vdW-DF2, all of them were too strong. RPBE's error is mostly that of NH₃ and two alkanes, which it binds too weakly or not at all. In rev-vdW-DF2, 7 differences between them of over 0.2 eV (0.61 on average) were 25% off, and 100% had the right sign. So rev-vdW-DF2 missed our pass mark (0.2 eV and 25%, with differences under 50% off and 85% right in sign). Trends between faces are barely tested. No measured case had a halogen, a precursor or a large ligand, or was on Mo or a compound.", "In all 26 whole reactions that were checked against tabulated enthalpies (of metal halides, carbonyls and RuO₄), all four methods put the way from the gaseous precursor to the film too far uphill, by a mean 1.6 to 1.9 eV a molecule (47% to 57% of the mean size). Their spread doesn't show this error, and how it's shared among the steps is unknown.", "A random 75 early fragments were searched again, about three times as hard and from another seed. In rev-vdW-DF2 that found a state over 0.1 eV lower (3% of a mean formation energy) in 6 of them, by at most 0.8 eV. The larger ones among them had had about 50 to 65 starts on PET-MAD, where later ones have 112."], "first_starts_that_became_something_else_on_PET-MAD": {"MoH(CH2CCH)*": 1, "Mo* + CH2CCH2*": 1}, "formation_energy_eV": {"reaction": "Mo(solid) + 3 CH4(g) → Mo(CH2CCH2)* + 4 H2(g)", "rev-vdW-DF2": 2.18, "r²SCAN+rVV10": 2.39, "optB88-vdW": 2.25, "RPBE": 3.33, "range": "1.15 eV, 45% of their mean size (0.21 eV without RPBE)", "signs": "agree"}, "in_rev-vdW-DF2": {"bonded": "Mo to 6 Mo; C to 2 Mo; H to 1 Mo; C to 3 Mo; C to 1 Mo", "bonds_to_the_slab_Å": {"Mo1–Mo(s)": [2.38, 2.61, 2.77, 2.81, 3.0, 3.09], "C2–Mo(s)": [2.22, 2.48], "H3–Mo(s)": [2.16], "C5–Mo(s)": [2.19, 2.26, 2.45], "C6–Mo(s)": [2.3]}, "own_bonds_Å": {"C2–H3": 1.14, "C2–H4": 1.11, "C2–C5": 1.49, "Mo1–C6": 2.45, "C5–C6": 1.47, "C6–H7": 1.1, "C6–H8": 1.12}, "bader_charge_e": -1.12, "bader_charges_e": {"Mo1": 0.1, "C2": -0.38, "H3": -0.03, "H4": 0.03, "C5": -0.51, "C6": -0.35, "H7": 0.01, "H8": 0.01}, "work_function_eV": {"clean": 4.45, "with_it": 4.18}, "d_band_centre_of_the_bonded_atoms_when_clean_eV": -0.19, "largest_move_of_a_slab_atom_Å": 0.13, "wavenumbers_cm-1": "104 115 175 207 226 240 289 384 416 482 532 615 816 844 921 978 1063 1148 1342 1356 2560 2753 2907 2920", "poses_and_their_eV_above_it_on_the_structures_mesh": [["Mo to 6 Mo; C to 2 Mo; H to 1 Mo; C to 3 Mo; C to 1 Mo", 0.0], ["Mo to 6 Mo; C to 3 Mo; C to 1 Mo; C to 2 Mo", 0.07], ["Mo to 6 Mo; C to 3 Mo; H to 1 Mo; C to 2 Mo (×2)", 0.14], ["Mo to 6 Mo; C to 2 Mo (×2); C to 1 Mo", 0.15], ["Mo to 6 Mo; C to 2 Mo (×2); C to 1 Mo", 0.19], ["Mo to 6 Mo; C to 3 Mo (×2); H to 1 Mo", 0.27]], "structure_Å": "Mo1 0.00 0.00 0.71; C2 -0.30 4.87 1.72; H3 -1.18 5.56 1.92; H4 0.25 4.80 2.67; C5 -0.74 3.60 1.07; C6 -0.48 2.24 1.58; H7 0.22 2.19 2.44; H8 -1.41 1.66 1.75; Mo(s) -0.81 0.02 -1.53; Mo(s) 1.22 -1.91 -1.40; Mo(s) 0.19 2.42 -0.61; Mo(s) 2.16 0.52 -0.68; Mo(s) -2.81 -0.79 0.02; Mo(s) -0.77 -2.62 0.06; Mo(s) 1.14 4.78 0.04; Mo(s) -0.84 6.68 0.12; Mo(s) -1.85 4.25 -0.70"}, "run_times": ["a search for a fragment's poses with the learned potential PET-MAD (74 atoms): 461 s on 16 vCPUs (AMD EPYC).", "relaxations with a learned potential, and not DFT (74 atoms): 25 s on one shared H100.", "rev-vdW-DF2 relaxation of a slab, 7 runs (66 to 74 atoms): 29 to 433 s each on 16 vCPUs (AMD EPYC, Intel Xeon).", "rev-vdW-DF2 single point on a slab, with a search for lower electronic states, 3 runs (66 to 74 atoms): 16 to 367 s each on 16 vCPUs (AMD EPYC).", "r²SCAN+rVV10 single point on a slab, with a search for lower electronic states, 2 runs (66 to 74 atoms): 117 to 188 s each on 16 vCPUs (AMD EPYC).", "optB88-vdW single point on a slab, with a search for lower electronic states, 2 runs (66 to 74 atoms): 36 to 47 s each on 16 vCPUs (AMD EPYC).", "RPBE single point on a slab, with a search for lower electronic states, 2 runs (66 to 74 atoms): 34 to 45 s each on 16 vCPUs (AMD EPYC).", "rev-vdW-DF2 force constants of an adsorbate by finite differences in the DFT code, 2 runs (74 atoms): 368 to 1,161 s each on 16 vCPUs (AMD EPYC, Intel Xeon)."]}